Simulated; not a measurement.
{"formula": "Pb5(PO4)3Cl", "space_group": "P6_3/m", "property": "electric field gradients and quadrupole couplings", "method": {"name": "r²SCAN", "program": "dft", "known_error": "In our tests on 74 crystals, 83 quadrupole couplings of various elements lay typically 10% from the measured ones, and within 25% four times in five, though small ones can be far off."}, "notes": ["The gradients are for atoms at rest. Vzz is the tensor's principal value of largest size. A coupling is the size of eQVzz/h, for the isotope's tabulated quadrupole moment Q (Stone, IAEA, INDC(NDS)-0833, 2021). A site's number counts its element's sites in the structure's order.", "Spin–orbit coupling is left out, which can move the gradients at and beside Pb. In our tests it moved some heavy elements' by next to nothing, and Bi's in Bi₂Se₃ by over half.", "We haven't compared a gradient at Pb1 and Pb2 with measurement, so the known error doesn't cover it.", "The remaining notes are on the crystal's structure and ground state.", "The gap in r²SCAN is typically 20 to 30% too narrow, by our tests.", "With spin–orbit coupling a gap in r²SCAN is usually too narrow, so it needn't be nearer the real one than the gap without."], "caution": "The crystal's structure or ground state is in some doubt; see the notes after the results.", "values": {"sites": {"Pb1": {"Vzz_1e21_V_per_m2": -4.87, "asymmetry": 0.0}, "Pb2": {"Vzz_1e21_V_per_m2": -14.6, "asymmetry": 0.52}, "P": {"Vzz_1e21_V_per_m2": 1.38, "asymmetry": 0.65}, "O1": {"Vzz_1e21_V_per_m2": 8.43, "asymmetry": 0.12, "isotope": "17O", "quadrupole_coupling_size_MHz": 5.22, "highest_NQR_line_MHz": 1.56}, "O2": {"Vzz_1e21_V_per_m2": 7.69, "asymmetry": 0.37, "isotope": "17O", "quadrupole_coupling_size_MHz": 4.76, "highest_NQR_line_MHz": 1.39}, "O3": {"Vzz_1e21_V_per_m2": 7.62, "asymmetry": 0.25, "isotope": "17O", "quadrupole_coupling_size_MHz": 4.72, "highest_NQR_line_MHz": 1.4}, "Cl": {"Vzz_1e21_V_per_m2": 1.61, "asymmetry": 0.0, "Vzz_axis": "along c", "isotope": "35Cl", "quadrupole_coupling_size_MHz": 3.19, "highest_NQR_line_MHz": 1.6}}}, "structure": {"cell": {"a": 10.041, "c": 7.312}, "sites": [["Pb", "4f", "1/3", "2/3", 0.0053], ["Pb", "6h", 0.257, 0.0108, 0.25], ["P", "6h", 0.4108, 0.3778, 0.25], ["O", "6h", 0.1417, 0.6549, 0.25], ["O", "6h", 0.5279, 0.1186, 0.25], ["O", "12i", 0.0889, 0.3612, 0.5798], ["Cl", "2b", 0, 0, 0]], "relaxed_in": "r²SCAN", "starting_structure": "a measured one from the Crystallography Open Database"}, "ground_state": {"method": "r²SCAN", "program": "dft", "energy_above_hull_meV_per_atom": 0, "magnetic_order": "none"}, "notes_on_the_results": {"notes": ["By Löwdin's projections, Cl's p orbital along the axis of Vzz holds 1.82 electrons, and the two across it 1.83 each on average. These counts move charge from anions to cations, so they compare only between sites with like neighbours, and to about 0.03 electron. In our tests an imbalance of under 0.2 electron followed the gradient poorly.", "The remaining notes are on the crystal's structure and ground state.", "The ground state's band edges weren't searched for again with spin–orbit coupling, so its gap with that may be too wide."]}, "run_times": {"this_property": ["r²SCAN single point with electric field gradients (42 atoms, 80 k-points): 13 s on 16 vCPUs (AMD EPYC).", "r²SCAN single point (42 atoms, 80 k-points): 19 s on 16 vCPUs (AMD EPYC).", "Together these used 8.5 vCPU-minutes."]}}